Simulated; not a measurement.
{"formula": "K3TaPoSe3", "space_group": "R3m", "property": "relaxed structure and formation energy", "method": {"name": "r²SCAN+rVV10", "program": "our DFT code", "known_error": "On compounds with a large volume per atom in our tests, it missed measured formation enthalpies by 0.06 eV per atom and volumes by 1.7% on average."}, "notes": ["A learned potential took the relaxation's first steps, and DFT finished it. No distortion of lower symmetry was looked for, except any that an order of spins or orbitals brings, so the crystal may be unstable against one.", "The values with spin–orbit coupling rest on a further run, with no atom moved. All the others leave it out. In our tests on six compounds, our DFT code and VASP differed by 0.01 eV per atom on average in the coupling's effect on the formation energy.", "The hull is built from a list of measured and predicted phases of these elements, in the same method. Most of those were relaxed by a learned potential and then loosely by DFT, which in a few left the potential's cell as it was.", "In our tests the cohesive energies of 22 transition metals missed by 0.4 eV per atom on average, and a compound carries its elements' errors in proportion.", "Without spin–orbit coupling, which lowers free atoms of Tl, Pb, Bi and Po, the cohesive energy is too high.", "The density takes Po's mass number as 209.", "Our list of phases has no other structure of this formula, so none was compared.", "Nearly all the compounds of Po from which the hull is built are copies of like elements' compounds, so a missing competing phase is likelier than usual.", "Polonium has no stable isotope, so this crystal is radioactive.", "Without spin–orbit coupling, the gap in r²SCAN+rVV10 of a compound of Pb, Bi or Po can be far wider than the real one, as it is in PbTe and Bi₂Te₃.", "With spin–orbit coupling a gap in r²SCAN+rVV10 is usually too narrow, so it needn't be nearer the real one than the gap without."], "structure": {"cell": {"a": 11.016, "c": 7.744}, "sites": [["K", "9b", 0.1506, 0.8494, 0], ["Ta", "3a", 0, 0, 0.6294], ["Po", "3a", 0, 0, 0.2729], ["Se", "9b", 0.2156, 0.7844, 0.4011]], "relaxed_in": "r²SCAN+rVV10", "before_relaxation": {"source": "a guess, made by putting other elements into another crystal's structure, with its cell estimated from like compounds, by learned potentials and a fit to DFT's volumes", "space_group": "R3m", "cell": {"a": 11.093, "c": 7.844}, "sites": [["K", "9b", 0.1496, 0.8504, 0], ["Ta", "3a", 0, 0, 0.6245], ["Po", "3a", 0, 0, 0.2755], ["Se", "9b", 0.2164, 0.7836, 0.3958]]}}, "values": {"formation_energy_eV_per_atom": -1.145, "energy_above_hull_meV_per_atom": 26, "cohesive_energy_eV_per_atom": 3.85, "band_gap_eV": 2.15, "gap_is_direct": true, "least_direct_gap_eV": 2.15, "density_g_per_cm3": 4.55, "volume_Å3_per_atom": 33.91, "magnetic_order": "none", "formation_energy_with_spin_orbit_eV_per_atom": -1.123, "band_gap_with_spin_orbit_eV": 1.72, "least_direct_gap_with_spin_orbit_eV": 1.72, "dimensions_of_bonding": 3, "is_polar": true, "nearest_neighbours_Å": {"Ta–Se": 2.39, "Ta–Po": 2.76, "K–Se": 3.33}, "neighbours": {"K": "5 Se (2 at 3.33, 1 at 3.34 and 2 at 3.87 Å) and 2 Po at 3.52 and 3.57 Å", "Ta": "3 Se at 2.39 Å and 1 Po at 2.76 Å [TaSe₃, with angles of 109°]", "Po": "1 Ta at 2.76 Å and 6 K (3 at 3.52 and 3 at 3.57 Å)", "Se": "1 Ta at 2.39 Å and 5 K (2 at 3.33, 1 at 3.34 and 2 at 3.87 Å)"}, "lowest_mixture_of_other_formulas": [{"formula": "K3TaSe4", "space_group": "Cmc2_1", "share_of_atoms": 0.5, "formation_energy_eV_per_atom": -1.31, "structure_is_from": "our own calculations"}, {"formula": "KTa2Se4", "space_group": "P-6m2", "share_of_atoms": 0.219, "formation_energy_eV_per_atom": -1.128, "structure_is_from": "our own calculations"}, {"formula": "KPo", "space_group": "Pbam", "share_of_atoms": 0.156, "formation_energy_eV_per_atom": -0.887, "structure_is_by_analogy": true}, {"formula": "K5Po3", "space_group": "I4/mcm", "share_of_atoms": 0.125, "formation_energy_eV_per_atom": -1.041, "structure_is_by_analogy": true}], "energy_above_that_mixture_meV_per_atom": 26}, "notes_on_the_results": {"notes": ["The formation energy is relative to bcc K, bcc Ta, simple cubic Po and trigonal Se.", "The relaxed crystal is itself among the listed phases, one built by analogy with a form of K₃TaTeSe₃.", "No moments survive from a start with parallel spins.", "The band gap is direct, at the zone-boundary point k = (0, 1, 0.5). Here k is in the reciprocal axes of the conventional cell."]}, "run_times": {"relaxation_and_ground_state": ["The learned potential PET-MAD, first guess at the structure, which DFT may not use (8 atoms): 12 s on 4 vCPUs (AMD EPYC).", "Our DFT code, r²SCAN+rVV10 single point, 3 runs (8 atoms): from 18 s (3×3×3 k-mesh) to 55 s (28 k-points, spin-polarised) on 4 vCPUs (Intel Xeon), summing to 1.8 min.", "Our DFT code, r²SCAN+rVV10 relaxation (8 atoms, 28 k-points, 8 steps): 2.2 min on 4 vCPUs (Intel Xeon).", "Our DFT code, r²SCAN+rVV10 single point with band energies, 2 runs (8 atoms, 28 k-points): 28 s (bands at 3 k-points) and 47 s (bands at 33 k-points) on 4 vCPUs (Intel Xeon).", "Our DFT code, r²SCAN+rVV10+SOC single point with band energies, 2 runs (8 atoms, 3×3×3 k-mesh): 42 s (bands at 8 k-points) and 79 s (with a search for the band edges over many further k-points) on 16 vCPUs (Intel Xeon).", "Together these used 54 vCPU-minutes."]}}